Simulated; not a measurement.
{"formula": "Rb2Zn5Sb4", "space_group": "Cmcm", "property": "electric field gradients and quadrupole couplings", "method": {"name": "r²SCAN+rVV10", "program": "dft", "known_error": "In our tests on 74 crystals, 83 quadrupole couplings of various elements lay typically 10% from the measured ones, and within 25% four times in five, though small ones can be far off."}, "notes": ["The gradients are for atoms at rest. Vzz is the tensor's principal value of largest size. A coupling is the size of eQVzz/h, for the isotope's tabulated quadrupole moment Q (Stone, IAEA, INDC(NDS)-0833, 2021). A site's number counts its element's sites in the structure's order.", "Spin–orbit coupling is left out, which can move the gradients at and beside Sb. In our tests it moved some heavy elements' by next to nothing, and Bi's in Bi₂Se₃ by over half."], "caution": "Some of these results are doubtful; see the notes after them.", "structure": {"cell": {"a": 12.339, "b": 7.53, "c": 12.392}, "sites": [["Rb", "8e", 0.2247, 0, 0], ["Zn", "4c", 0, 0.0064, 0.25], ["Zn", "8f", 0, 0.3426, 0.6102], ["Zn", "8g", 0.1403, 0.3953, 0.25], ["Sb", "8f", 0, 0.2751, 0.0986], ["Sb", "8g", 0.1597, 0.761, 0.25]], "relaxed_in": "r²SCAN+rVV10", "starting_structure": "a measured one from the Crystallography Open Database"}, "values": {"sites": {"Rb": {"Vzz_1e21_V_per_m2": 3.9, "asymmetry": 0.27, "isotope": "87Rb", "quadrupole_coupling_size_MHz": 12.6, "highest_NQR_line_MHz": 6.38}, "Zn1": {"Vzz_1e21_V_per_m2": 1.9, "asymmetry": 0.32, "isotope": "67Zn", "quadrupole_coupling_size_MHz": 5.59, "highest_NQR_line_MHz": 1.64}, "Zn2": {"Vzz_1e21_V_per_m2": -2.47, "asymmetry": 0.97, "isotope": "67Zn", "quadrupole_coupling_size_MHz": 7.29, "highest_NQR_line_MHz": 1.94}, "Zn3": {"Vzz_1e21_V_per_m2": -1.33, "asymmetry": 0.42, "isotope": "67Zn", "quadrupole_coupling_size_MHz": 3.94, "highest_NQR_line_MHz": 1.14}, "Sb1": {"Vzz_1e21_V_per_m2": -9.15, "asymmetry": 0.27, "Vzz_axis": "along a", "isotope": "121Sb", "quadrupole_coupling_size_MHz": 120, "highest_NQR_line_MHz": 35.5}, "Sb2": {"Vzz_1e21_V_per_m2": 7.84, "asymmetry": 0.71, "Vzz_axis": "at 25° to its shortest bond (to Zn)", "isotope": "121Sb", "quadrupole_coupling_size_MHz": 103, "highest_NQR_line_MHz": 28.6}}}, "ground_state": {"method": "r²SCAN+rVV10", "program": "dft", "energy_above_hull_meV_per_atom": 0, "magnetic_order": "none"}, "notes_on_the_results": {"notes": ["By Löwdin's projections, Sb1's p orbital along the axis of Vzz holds 1.59 electrons, and the two across it 1.49 each on average; Sb2's p orbital along the axis of Vzz holds 1.49 electrons, and the two across it 1.55 each on average. These counts move charge from anions to cations, so they compare only between sites with like neighbours, and to about 0.03 electron. In our tests an imbalance of under 0.2 electron followed the gradient poorly.", "At Rb, Zn1, Zn2 and Zn3, a coarser mesh of k-points may change the gradient by up to a quarter, or by 0.04 × 10²¹ V/m² where it is small.", "Where the asymmetry is near 1, Vzz's sign and axis say little.", "The remaining notes are on the crystal's structure and ground state.", "The ground state's bands, in r²SCAN+rVV10, touch or overlap only slightly, and that functional can close a real gap."]}, "run_times": {"this_property": ["r²SCAN+rVV10 single point with electric field gradients, 2 runs (22 atoms): 25 s (180 k-points) and 38 s (400 k-points) on 16 vCPUs (AMD EPYC).", "r²SCAN+rVV10 single point (22 atoms, 180 k-points): 40 s on 16 vCPUs (AMD EPYC).", "Together these used 27 vCPU-minutes."]}}